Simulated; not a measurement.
{"step": "Nb(CH3)3Cl2* + H* → Nb(CH3)2Cl2* + CH4*", "covered_by": "H*, 15 in the cell, or 9.8 a nm²", "face": "NbSi₂(10-12)", "about": "Part of a network of reactions for the thermal atomic layer deposition of NbSi2 on itself. The slab was cut from the crystal at rev-vdW-DF2's lattice (a = 4.810, c = 6.607 Å), and is 7.6 Å thick, with its lowest 52% of atoms held and Si outermost. In rev-vdW-DF2 it had the lowest surface energy, by only 1 to 3%, of 24 endings of 6 low-index faces that aren't polar, each in its smallest cell, at chemical potentials midway between those of the film's equilibria with its two neighbouring solids. In rev-vdW-DF2's tests of this slab with Cl, CO and an adatom, a finer k-mesh than the energies' moved an energy of adsorption by up to 0.006 eV (0.5%), a wider cell (where the site was the same) by 0.01 eV (1.0%), and more held layers by 0.03 eV (2.5%), where the percentages are of those energies' mean size.", "method": "Plane-wave PAW DFT in our DFT code. rev-vdW-DF2 made the structures and vibrations, from starts that learned potentials proposed, and r²SCAN+rVV10, optB88-vdW and RPBE are single points on those structures. optB88-vdW is close kin to rev-vdW-DF2, so their agreement shows little. RPBE has no dispersion, so it binds large fragments too weakly, to the slab and to each other. A star marks what is adsorbed. Energies are electronic, with no zero-point energy unless they say so. PET-MAD ran with D3 dispersion. The slab is Nb27Si60, with its lowest 45 atoms held, in a cell of 1.53 nm² by 25 Å, with a dipole correction. Its k-mesh is 2×2 shifted for structures and 3×3 shifted for energies, which are extrapolated from a Gaussian smearing of 0.2 eV. Each energy had a search for lower electronic states. rev-vdW-DF2's also tested for a magnet, and the other methods have spin only where it found one. In a bond or a structure the slab's atoms are marked (s) and the layer's (l), and z is from the slab's highest atom under the layer alone. Atoms count as bonded within 1.22 times the sum of their covalent radii plus 0.1 Å, and hollows of different stacking aren't told apart. Wavenumbers are with the slab held still, so by the reduced mass the stretch of a bond to one of its atoms is too low, by up to about half where that atom is much the lighter. The layer is held still too, so the stretch of a heavy atom's bond to one of its light atoms can be several times too low. The layer's copies are spectators, and whatever the equation names is added to them. Every structure has that same count, which stay whole on the slab but are arranged anew, and its energy is taken against the layer alone, as its own search arranged it, which needn't be the lowest way. What is added can squeeze the spectators into the rest of a small cell, which can cost more than on a wide face at this coverage. Only a metal atom that is added, bare or in a complex, may bond to spectators, and not if one of its ligands is their like. Any other bond to one counts as another species, and so as another step. Whether such a layer would form, or last at a process's temperature, isn't tested here. Each reactant and product is at its lowest found, in a cell of its own with the whole layer. But Nb(CH3)3Cl2* was sought by landing the free molecule, so a lower form may lie behind a barrier. A path may pass through such a form, and the values still count from the given one.", "the_layer_alone_in_rev-vdW-DF2": {"copies_by_their_bonds": {"H to 1 Nb and 1 Si": 12, "H to 1 Si": 3}}, "search": "The learned potential PET-MAD began 18 scans and 40 guesses with the bonds half made, tried tops in 64 further arrangements of the spectators, and refined the lowest. DFT tried 3 of its lowest paths, and a lower one may exist. Moves between sites, of the spectators too, are taken to be faster than the step.", "known_errors": ["Against 15 barriers of small molecules on Ru, Rh, Ir and NiAl, derived from measurements (three are those of functionals that match molecular beams, one of them RPBE), the mean absolute error was 0.41 eV (46% of the mean size) in rev-vdW-DF2, 0.50 (55%) in r²SCAN+rVV10, 0.35 (39%) in optB88-vdW and 0.16 (18%) in RPBE. On average rev-vdW-DF2 put the 7 from the gas 0.56 eV (77%) too low, the 5 splittings on the surface 0.29 eV (31%) too low and the 3 recombinations 0.28 eV (22%) too high. In rev-vdW-DF2, 29 differences between them of over 0.2 eV (0.87 on average) were 58% off, and 86% had the right sign. So rev-vdW-DF2 missed our pass mark (0.2 eV and 25%, with differences under 50% off and 85% right in sign). RPBE met it. Trends between faces are barely tested. No measured case had a halogen, a precursor or a large ligand, or was on Mo or a silicide.", "In all 26 whole reactions that were checked against tabulated enthalpies (of metal halides, carbonyls and RuO₄), all four methods put the way from the gaseous precursor to the film too far uphill, by a mean 1.6 to 1.9 eV a molecule (47% to 57% of the mean size). Their spread doesn't show this error, and how it's shared among the steps is unknown.", "That check is of clean faces. Among spectators only two values were checked, water's binding among O on Ru and CO's barrier to burning among O on Rh (with 0.44 of a layer, against the measured 0.5), and the mean absolute error was 0.18 eV (20% of the mean size) in rev-vdW-DF2, 0.33 (37%) in r²SCAN+rVV10, 0.18 (21%) in optB88-vdW and 0.27 (30%) in RPBE. These are too few for a pass.", "A lower arrangement may exist. A fragment that is no step's reactant has seldom had such a start.", "Of 161 random states and tops on covered faces, a search twice as long from another seed found one lower by over 0.1 eV for 29 (18%), by 1.12 eV at most, and only a higher one for 25. It found one for 1 of the 2 that had none.", "In 14 random cases with no spin in the narrower cells, VASP's r²SCAN+rVV10 gave the saddles' heights over their two ends within 0.008 eV of this program's on average (1.0% of their mean size), and 0.04 eV at worst."], "outcome": "The top is a saddle that was converged on DFT's forces, with a negative curvature along its mode. DFT relaxations from its two sides gave the structures before and after it. Those could stop at 0.05 eV/Å, so either may be a shelf and no true minimum.", "top_above_the_reactants_eV": {"covered": {"rev-vdW-DF2": 0.5, "r²SCAN+rVV10": 0.47, "optB88-vdW": 0.45, "RPBE": 0.37, "range": "0.13 eV, 29% of their mean size (0.05 eV without RPBE)"}, "clean": {"rev-vdW-DF2": 0.87, "r²SCAN+rVV10": 0.99, "optB88-vdW": 0.81, "RPBE": 0.71}}, "rise_of_the_top_from_the_clean_face_eV": {"rev-vdW-DF2": 0.49, "r²SCAN+rVV10": 0.64, "optB88-vdW": 0.46, "RPBE": 0.66, "range": "0.20 eV, 36% of their mean size (0.18 eV without RPBE)", "signs": "agree"}, "rates": {"about": "By transition-state theory, at kT/h over the highest in free energy of the top and the two sides, with no tunnelling, diffusion or count of equivalent paths. Where two fragments meet, a constant is per site, and is to be multiplied by both coverages. The adsorbate's atoms vibrate harmonically on a rigid slab, with imaginary modes and those under 50 cm⁻¹ raised to that, which understates the entropy of what is loosely bound. They leave out the layer's own vibrations and the entropy of its arrangements. The products apart have no energy here, so no rise to them is counted.", "°C": [200, 300, 400], "forward": {"rev-vdW-DF2_zero_point_change_to_the_top_eV": -0.02, "rev-vdW-DF2_prefactor_over_the_top_at_300_°C_per_s": "2.5e+13", "log10_rate_constant_per_s": {"rev-vdW-DF2": [8.2, 9.2, 9.8], "r²SCAN+rVV10": [8.5, 9.4, 10.0], "optB88-vdW": [8.7, 9.6, 10.2], "RPBE": [9.5, 10.3, 10.8], "range": [1.3, 1.1, 1.0], "range_without_RPBE": [0.5, 0.4, 0.4]}}}, "in_rev-vdW-DF2": {"apart": {"Nb(CH3)3Cl2*": "Nb to 3 Nb and 3 Si; C to 1 Si; C to 1 Nb; H to 1 Nb; Cl to 1 Nb (×2)", "H*": "H to 1 Nb and 1 Si"}, "along_the_path": {"before": {"eV_against_the_top_on_the_structures_mesh": -0.13, "parting_Nb1–C10_Å": 2.31, "forming_C10–H16_Å": 2.32, "bonded": "Nb to 2 Nb and 2 Si; C to 1 Si; Cl to 1 Nb (×2); H to 1 Nb and 1 Si"}, "top": {"eV_against_the_top_on_the_structures_mesh": 0.0, "parting_Nb1–C10_Å": 2.47, "forming_C10–H16_Å": 1.69, "bonded": "Nb to 3 Nb and 2 Si; C to 1 Si; Cl to 1 Nb (×2); H to 1 Nb"}, "after": {"eV_against_the_top_on_the_structures_mesh": -1.47, "parting_Nb1–C10_Å": 5.24, "forming_C10–H16_Å": 1.1, "bonded": "Nb to 3 Nb and 3 Si; C to 1 Si; Cl to 1 Nb (×2)"}}, "at_the_top": {"bonds_to_the_slab_Å": {"Nb1–Si(s)": [2.51, 2.6], "Nb1–Nb(s)": [3.33, 3.49, 3.56], "C6–Si(s)": [1.95], "Cl14–Nb(s)": [2.61], "Cl15–Nb(s)": [2.56], "H16–Nb(s)": [2.06]}, "own_bonds_Å": {"Nb1–C2": 2.25, "Nb1–C6": 2.58, "Nb1–H9": 2.17, "Nb1–C10": 2.47, "Nb1–Cl14": 2.58, "Nb1–Cl15": 2.52, "Nb1–H16": 1.91}, "bader_charge_e": -1.13, "bader_charges_e": {"Nb1": 1.52, "C2": -0.35, "C6": -0.7, "C10": -0.25, "Cl14": -0.59, "Cl15": -0.59}, "work_function_eV": {"the_layer_alone": 4.55, "with_it": 4.71}, "wavenumbers_cm-1": "680i 82 91 117 132 145 152 181 201 214 219 227 241 248 275 282 287 325 368 390 449 452 475 638 706 717 750 825 852 1131 1164 1270 1338 1384 1387 1404 1410 1417 1467 2764 2917 2945 2952 2991 3027 3037 3044 3058", "to_the_nearest_spectators_Å": ["H16–H(l) 2.15", "H7–H(l) 2.21", "H16–H(l) 2.26"], "structure_Å": "Nb1 0.00 0.00 1.26; C2 -0.14 -0.54 3.44; H3 -1.06 -0.21 3.95; H4 -0.14 -1.64 3.42; H5 0.73 -0.20 4.01; C6 -2.01 1.60 1.49; H7 -1.89 2.67 1.70; H8 -3.07 1.30 1.55; H9 -1.53 1.08 2.35; C10 0.93 2.01 2.36; H11 2.01 2.13 2.22; H12 0.72 1.70 3.39; H13 0.42 2.96 2.14; Cl14 -2.13 -1.45 1.41; Cl15 2.40 -0.59 1.71; H16 0.75 1.67 0.71; Nb(s) -2.15 -1.25 -1.19; Nb(s) 1.10 2.32 -1.21; Nb(s) 2.50 -0.62 -0.85; Si(s) -1.50 1.34 -0.38; Si(s) 0.26 -2.05 -0.17; H(l) 1.48 3.65 0.30; H(l) -3.28 4.39 1.47; H(l) -0.61 3.07 -0.42"}}, "run_times": ["a search for a fragment's layers with the learned potential PET-MAD (123 atoms): 2,771 s on 16 vCPUs (AMD EPYC).", "anneals by molecular dynamics, and relaxations with a learned potential, and not DFT (102 atoms): 114 s on one shared H100.", "relaxations with a learned potential, and not DFT (102 atoms): 1 s on one shared H100.", "rev-vdW-DF2 relaxation of a slab in our DFT code, 5 runs (102 atoms): 50 to 159 s each on 16 vCPUs (AMD EPYC, Intel Xeon).", "rev-vdW-DF2 single point on a slab in our DFT code, with a search for lower electronic states, 4 runs (102 to 118 atoms): 20 to 406 s each on 16 vCPUs (AMD EPYC, Intel Xeon).", "a search for a fragment's poses with the learned potential PET-MAD (102 atoms): 1,352 s on 16 vCPUs (AMD EPYC).", "a search for a step's saddles with the learned potential PET-MAD, 2 runs (103 to 118 atoms): 1,650 to 1,840 s each on 16 vCPUs (AMD EPYC, Intel Xeon).", "a search for a fragment's poses among spectators with the learned potential PET-MAD (117 atoms): 981 s on 16 vCPUs (Intel Xeon).", "rev-vdW-DF2 search for a saddle and its ends in our DFT code, with the learned potential PET-MAD choosing the steps (118 atoms): 872 s on 16 vCPUs (AMD EPYC).", "r²SCAN+rVV10 single point on a slab in our DFT code, with a search for lower electronic states, 2 runs (102 to 118 atoms): 203 to 280 s each on 16 vCPUs (AMD EPYC, Intel Xeon).", "optB88-vdW single point on a slab in our DFT code, with a search for lower electronic states, 2 runs (102 to 118 atoms): 44 to 58 s each on 16 vCPUs (AMD EPYC).", "RPBE single point on a slab in our DFT code, with a search for lower electronic states, 2 runs (102 to 118 atoms): 34 to 36 s each on 16 vCPUs (AMD EPYC).", "rev-vdW-DF2 force constants of an adsorbate by finite differences in our DFT code, 3 runs (118 atoms): 514 to 1,161 s each on 16 vCPUs (AMD EPYC, Intel Xeon)."]}